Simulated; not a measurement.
{"formula": "IrB3", "space_group": "P-6m2", "property": "Bader charges", "method": {"name": "r²SCAN, with Bader's analysis of the density", "program": "our DFT code", "known_error": "In our tests on over 100 crystals, our DFT code's and VASP's mean charges of an element differed by 0.01 e in the median, and by about 0.3 e at most, in perchlorates, where our DFT code's match a calculation with all the electrons."}, "notes": ["Sites are numbered by element in the order of the structure's list, and are given only where an element's atoms differ by 0.05 e or more.", "A Bader charge is not an oxidation state: in a salt it's usually smaller, and in an alloy it also counts how the atoms share the space.", "Our own script averages the atoms' charges, and gives any maximum of the density on a bond between two like atoms of a non-metal or metalloid to those atoms.", "Electrons between the atoms, as in an electride, count as an atom's unless the density has a maximum there.", "The values leave out spin–orbit coupling."], "values": {"mean_charges_e": {"Ir": -0.13, "B": 0.04}, "charges_of_unlike_sites_e": {"B1": 0.14, "B2": 0.0}, "mean_basin_volumes_Å3": {"Ir": 14.6, "B": 6.5}}, "structure": {"cell": {"a": 2.919, "c": 4.608}, "sites": [["Ir", "1a", 0, 0, 0], ["B", "1b", 0, 0, 0.5], ["B", "2h", "1/3", "2/3", 0.3278]], "relaxed_in": "r²SCAN", "starting_structure": "a calculated one from the Open Quantum Materials Database"}, "ground_state": {"method": "r²SCAN", "program": "our DFT code", "energy_above_hull_meV_per_atom": 132, "magnetic_order": "none"}, "run_times": {"this_property": ["Our DFT code, r²SCAN single point with Bader charges (4 atoms, 7,935 k-points): 19 s on 4 vCPUs (Intel Xeon)."]}}